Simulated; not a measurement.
{"formula": "Zr3Rh2Au3", "space_group": "P-62m", "property": "relaxed structure and formation energy", "method": {"name": "r²SCAN", "program": "our DFT code", "known_error": "On alloys and other crystals with few anions or none in our tests, it missed measured formation enthalpies by 0.05 eV per atom and volumes by 1.5% on average. Its competing phases and elements may have used any of our builds. Put on one zero, their energies agreed within 0.13 meV per atom in nine of ten, but about one magnetic run in fifty ended in another state."}, "notes": ["A learned potential took the relaxation's first steps, and DFT finished it. No distortion of lower symmetry was looked for, except any that an order of spins or orbitals brings, so the crystal may be unstable against one.", "The values with spin–orbit coupling rest on a further run, with no atom moved. All the others leave it out. In our tests on six compounds, our DFT code and VASP differed by 0.01 eV per atom on average in the coupling's effect on the formation energy.", "The hull is built from a list of measured and predicted phases of these elements, in the same method. Most of those were relaxed by a learned potential and then loosely by DFT, which in a few left the potential's cell as it was.", "In our tests the cohesive energies of 22 transition metals missed by 0.4 eV per atom on average, and a compound carries its elements' errors in proportion.", "The states at the Fermi level are averaged over about 0.1 eV.", "The formation energy is relative to ω-Zr (lower in r²SCAN than its usual form), fcc Rh and fcc Au.", "Our list of phases has no other structure of this formula, so none was compared."], "values": {"formation_energy_eV_per_atom": -0.743, "energy_above_hull_meV_per_atom": 8, "cohesive_energy_eV_per_atom": 5.52, "band_gap_eV": 0.0, "states_at_fermi_level_per_eV_per_atom": 0.59, "unenhanced_sommerfeld_coefficient_mJ_per_K2_per_mol_of_atoms": 1.38, "density_g_per_cm3": 12.06, "volume_Å3_per_atom": 18.42, "magnetic_order": "none", "formation_energy_with_spin_orbit_eV_per_atom": -0.76, "band_gap_with_spin_orbit_eV": 0.0, "states_at_fermi_level_with_spin_orbit_per_eV_per_atom": 0.58, "dimensions_of_bonding": 3, "is_polar": false, "nearest_neighbours_Å": {"Zr–Rh": 2.72, "Rh–Au": 2.85}, "neighbours": {"Zr": "4 Rh at 2.72 Å, 6 Au (4 at 3.05 and 2 at 3.06 Å) and 2 Zr at 3.28 Å", "Rh": "6 Zr at 2.72 Å and 3 Au at 2.85 Å", "Au": "2 Rh at 2.85 Å, 4 Au (2 at 2.86 and 2 at 3.28 Å) and 6 Zr (4 at 3.05 and 2 at 3.06 Å)"}, "shortest_distances_of_other_pairs_Å": {"Rh–Rh": 3.28}, "lowest_mixture_of_other_formulas": [{"formula": "Zr2RhAu3", "space_group": "P4mm", "share_of_atoms": 0.75, "formation_energy_eV_per_atom": -0.711, "structure_is_from": "OQMD"}, {"formula": "ZrRh", "space_group": "Pnma", "share_of_atoms": 0.25, "formation_energy_eV_per_atom": -0.871, "structure_is_from": "the Materials Project"}], "energy_above_that_mixture_meV_per_atom": 8}, "structure": {"cell": {"a": 7.204, "c": 3.279}, "sites": [["Zr", "3f", 0.4123, 0, 0], ["Rh", "2d", "1/3", "2/3", 0.5], ["Au", "3g", 0.7705, 0, 0.5]], "relaxed_in": "r²SCAN", "before_relaxation": {"source": "a calculated one from the Alexandria database", "space_group": "P-62m", "cell": {"a": 7.266, "c": 3.3}, "sites": [["Zr", "3f", 0.4122, 0, 0], ["Rh", "2d", "1/3", "2/3", 0.5], ["Au", "3g", 0.7701, 0, 0.5]]}}, "notes_on_the_results": {"notes": ["The relaxed crystal is itself among the listed phases, one from Alexandria.", "No lower state came from starting with parallel or opposed spins."]}, "run_times": {"relaxation_and_ground_state": ["The learned potential PET-MAD, first guess at the structure, which DFT may not use (8 atoms): 11 s on 4 vCPUs (AMD EPYC).", "Our DFT code, r²SCAN single point, 11 runs: from 9 s (8 atoms, 275 k-points, light settings) to 33 s (16 atoms, 150 k-points, spin-polarised, light settings) on 4 vCPUs (AMD EPYC), summing to 3.0 min.", "Our DFT code, r²SCAN single point, 3 runs (16 atoms, spin-polarised, light settings): from 18 s (198 k-points) to 29 s (216 k-points) on 16 vCPUs (AMD EPYC), summing to 74 s.", "Our DFT code, r²SCAN relaxation (8 atoms, 297 k-points, 6 steps): 24 s on 4 vCPUs (AMD EPYC).", "Our DFT code, r²SCAN relaxation (8 atoms, 735 k-points, 5 steps): 12 s on 16 vCPUs (AMD EPYC).", "Our DFT code, r²SCAN single point with band energies (8 atoms, 432 k-points, bands at 144 k-points): 26 s on 4 vCPUs (AMD EPYC).", "Our DFT code, r²SCAN single point with density of states (8 atoms, 144 k-points, 1,152-point k-mesh for the density of states): 17 s on 4 vCPUs (AMD EPYC).", "Our DFT code, r²SCAN+SOC single point with density of states (8 atoms, 144 k-points, 1,152-point k-mesh for the density of states): 19 s on 16 vCPUs (AMD EPYC).", "Together these used 45 vCPU-minutes."]}}